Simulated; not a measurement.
{"formula": "CsCu2Se2", "space_group": "I4/mmm", "property": "orbital make-up of the electronic states", "method": {"name": "r²SCAN, with Löwdin's projections of the states", "program": "our DFT code", "known_error": "In our tests on 61 crystals, our DFT code and VASP agreed within 0.05 eV on a centre and 1 point on a share nine times in ten, but another choice of orbitals often changes a share by 10 to 60% of itself, and typically moves a centre by 0.1 eV, or by 0.3 for an early metal's d and 0.7 for a metal's p."}, "notes": ["Our DFT code projects the states on free atoms' orbitals, made orthogonal by Löwdin's method, and our own script averages over energy, so counts and shares are approximate.", "A shell's centre is the mean energy of the middle 80% of its filled states, over all its element's atoms, and its marks are the means around their 10% and 90% points. Its count includes its share of the bonds, so a formally empty shell has one too.", "Energies are from the Fermi level, and states are counted down to −12 eV, or −17 for Cs 5p and Se 4p. A shell may have gaps between its marks, so its centre is a mean and needn't be a level. Weight in a distant band can pull a mark far out, and the centre too.", "Densities of states are of both spins, and are converged to about 5%, except beside narrow peaks and in dips. Those at the Fermi level are averaged over about 0.1 eV, so beside a steep edge they take in its tail.", "The empty d shell of Cs isn't projected on, though those of Ca, Sr and Ba are. So the other atoms' figures take in part of that weight, and can read up to about a fifth higher than they would beside one of those three.", "The rest of the states lies in shells that aren't named, such as most elements' outer s, or in no orbital, as between the atoms. Most metals' empty p shells aren't projected on, so their neighbours' counts and shares take in part of that weight.", "These states are calculated without spin–orbit coupling, which would split Cs 5p and Se 4p."], "values": {"filled_shells": {"Cs 5p": {"electrons_per_atom": 6.0, "centre_eV": -9.02, "lower_mark_eV": -9.5, "upper_mark_eV": -8.5}, "Cu 3d": {"electrons_per_atom": 9.7, "centre_eV": -2.26, "lower_mark_eV": -3.7, "upper_mark_eV": -0.8}, "Se 4p": {"electrons_per_atom": 5.0, "centre_eV": -3.09, "lower_mark_eV": -5.0, "upper_mark_eV": -0.4}}, "states_at_the_fermi_level_per_eV_per_atom": 0.52, "mean_states_per_eV_per_atom_in_ranges_from_the_fermi_level": {"−1.5 to 0 eV": 0.92, "−0.3 to 0 eV": 0.7, "0 to 0.3 eV": 0.44, "0 to 1.5 eV": 0.13}, "shares_at_the_fermi_level_percent": {"Se 4p": 56, "Cu 3d": 40, "the rest": 4}, "states_at_the_fermi_level_per_eV_per_atom_of_its_element": {"Cu 3d": 0.52, "Se 4p": 0.73}}, "structure": {"cell": {"a": 4.011, "c": 14.952}, "sites": [["Cs", "2a", 0, 0, 0], ["Cu", "4d", 0, 0.5, 0.25], ["Se", "4e", 0, 0, 0.345]], "relaxed_in": "r²SCAN", "starting_structure": "a calculated one from the Open Quantum Materials Database"}, "ground_state": {"method": "r²SCAN", "program": "our DFT code", "energy_above_hull_meV_per_atom": 0, "magnetic_order": "none"}, "notes_on_the_results": {"notes": ["Within 1.5 eV of the Fermi level the density of states, per eV and atom and averaged over about 0.1 eV, is highest (1.43) at −0.45 eV. It stays above half of that from −1.23 to −0.18 eV. Within 1.5 eV of the Fermi level it is lowest (0.000) at +1.45 eV."]}, "run_times": {"this_property": ["Our DFT code, r²SCAN single point with density of states (5 atoms, 9×9×9 k-mesh, 17×17×17 k-mesh for the density of states): 19 s on 16 vCPUs (Intel Xeon)."]}}